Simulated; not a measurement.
{"series": "infrared bands: dissociative adsorption, as the site's atoms change (reaction: GeH₄(g) → GeH₃* + H*; crystal: Si; face: (001)-2×1; cover of the other sites: none; site: neighbouring atoms of two dimers in one row)", "what_changes": "the site's atoms", "about": "These values are gathered from the members' own records, and the series may have further members that aren't given here. A pair of members is compared in the methods that have both. The methods disagree on it if two put it in opposite orders, each by more than any stated margin, and it's otherwise too close to tell if one is within that margin. Signs are counted likewise. A percentage is null where the mean size is within the margin. Agreement between methods doesn't show that they're right.", "quantities": [{"quantity": "the harmonic wavenumber of the mean M–H stretch of MH₃, after the step, in cm⁻¹", "methods_and_checks": ["Plane-wave PAW DFT on slabs in VASP 6.6.1, with each method's force constants at its own minimum, for the atoms around the named group alone. In the quantity's name, M stands for an added group's central atom, A for one of the face's own atoms other than C, N, O or a chalcogen, and Hal for a halogen. A mean is over r²SCAN+rVV10's modes of that motion, by our code's assignment, whatever their phase or intensity, so neither it nor a highest mode need be where a member's band peaks. The other methods' modes are matched to those. Anharmonicity, which these values lack, lowers a stretch of H by about 4%, or more if it's hydrogen-bonded. Against 31 measured bands of groups on semiconductors, r²SCAN+rVV10's wavenumbers (with anharmonicity for stretches of H, and otherwise harmonic) are a median 0.6% off, or 12 cm⁻¹, with 12 too high. 30 are within 6%, and the worst is 7% off. Of 23 differences of 20 cm⁻¹ or more between like bands, 23 have the right sign, and their median error is 30%. That passed our marks, which were a median of 2.5%, nine in ten within 6%, four signs in five, and differences to 50%."], "members": [{"member": "at neighbouring atoms of two dimers in one row (bare Ge and bare Ge)", "note": "Here it's the mean Ge–H stretch of GeH₃ on Ge.", "r²SCAN+rVV10": 2148.0, "rev-vdW-DF2": 2065.0, "PBEsol": 2091.0}, {"member": "at neighbouring atoms of two dimers in one row (bare Si and bare Ge)", "note": "Here it's the mean Ge–H stretch of GeH₃ on Ge.", "r²SCAN+rVV10": 2152.0, "rev-vdW-DF2": 2064.0, "PBEsol": 2089.0}], "agreement": {"margin": 10.0, "all methods": {"on_each_member's_sign": {"agree": 2, "disagree": 0}, "on_each_pair's_order": {"agree": 0, "disagree": 0, "too_close_to_tell": 1}}, "rev-vdW-DF2 against r²SCAN+rVV10": {"on_each_member's_sign": {"agree": 2, "disagree": 0}, "on_each_pair's_order": {"agree": 0, "disagree": 0, "too_close_to_tell": 1}, "mean_difference": -85.5, "mean_absolute_difference_as_percent_of_the_mean_size": 4.0, "mean_absolute_difference_in_changes_between_members_as_percent_of_their_mean_size": null}, "PBEsol against r²SCAN+rVV10": {"on_each_member's_sign": {"agree": 2, "disagree": 0}, "on_each_pair's_order": {"agree": 0, "disagree": 0, "too_close_to_tell": 1}, "mean_difference": -60.0, "mean_absolute_difference_as_percent_of_the_mean_size": 2.8, "mean_absolute_difference_in_changes_between_members_as_percent_of_their_mean_size": null}}}, {"quantity": "the harmonic wavenumber of the mean A–H stretch of AH, after the step, in cm⁻¹", "methods_and_checks": ["Plane-wave PAW DFT on slabs in VASP 6.6.1, with each method's force constants at its own minimum, for the atoms around the named group alone. In the quantity's name, M stands for an added group's central atom, A for one of the face's own atoms other than C, N, O or a chalcogen, and Hal for a halogen. A mean is over r²SCAN+rVV10's modes of that motion, by our code's assignment, whatever their phase or intensity, so neither it nor a highest mode need be where a member's band peaks. The other methods' modes are matched to those. Anharmonicity, which these values lack, lowers a stretch of H by about 4%, or more if it's hydrogen-bonded. Against 31 measured bands of groups on semiconductors, r²SCAN+rVV10's wavenumbers (with anharmonicity for stretches of H, and otherwise harmonic) are a median 0.6% off, or 12 cm⁻¹, with 12 too high. 30 are within 6%, and the worst is 7% off. Of 23 differences of 20 cm⁻¹ or more between like bands, 23 have the right sign, and their median error is 30%. That passed our marks, which were a median of 2.5%, nine in ten within 6%, four signs in five, and differences to 50%."], "members": [{"member": "at neighbouring atoms of two dimers in one row (bare Ge and bare Ge)", "note": "Here it's the mean Ge–H stretch of GeH on three Si.", "r²SCAN+rVV10": 2054.0, "rev-vdW-DF2": 1959.0, "PBEsol": 1992.0}, {"member": "at neighbouring atoms of two dimers in one row (bare Si and bare Ge)", "note": "Here it's the mean Si–H stretch of SiH on three Si.", "r²SCAN+rVV10": 2147.0, "rev-vdW-DF2": 2064.0, "PBEsol": 2076.0}], "agreement": {"margin": 10.0, "all methods": {"on_each_member's_sign": {"agree": 2, "disagree": 0}, "on_each_pair's_order": {"agree": 1, "disagree": 0}}, "rev-vdW-DF2 against r²SCAN+rVV10": {"on_each_member's_sign": {"agree": 2, "disagree": 0}, "on_each_pair's_order": {"agree": 1, "disagree": 0}, "mean_difference": -89.0, "mean_absolute_difference_as_percent_of_the_mean_size": 4.2, "mean_absolute_difference_in_changes_between_members_as_percent_of_their_mean_size": 12.9}, "PBEsol against r²SCAN+rVV10": {"on_each_member's_sign": {"agree": 2, "disagree": 0}, "on_each_pair's_order": {"agree": 1, "disagree": 0}, "mean_difference": -66.5, "mean_absolute_difference_as_percent_of_the_mean_size": 3.2, "mean_absolute_difference_in_changes_between_members_as_percent_of_their_mean_size": 9.7}}}, {"quantity": "the harmonic wavenumber of the mean umbrella of MH₃, after the step, in cm⁻¹", "methods_and_checks": ["Plane-wave PAW DFT on slabs in VASP 6.6.1, with each method's force constants at its own minimum, for the atoms around the named group alone. In the quantity's name, M stands for an added group's central atom, A for one of the face's own atoms other than C, N, O or a chalcogen, and Hal for a halogen. A mean is over r²SCAN+rVV10's modes of that motion, by our code's assignment, whatever their phase or intensity, so neither it nor a highest mode need be where a member's band peaks. The other methods' modes are matched to those. Anharmonicity, which these values lack, lowers a stretch of H by about 4%, or more if it's hydrogen-bonded. Against 31 measured bands of groups on semiconductors, r²SCAN+rVV10's wavenumbers (with anharmonicity for stretches of H, and otherwise harmonic) are a median 0.6% off, or 12 cm⁻¹, with 12 too high. 30 are within 6%, and the worst is 7% off. Of 23 differences of 20 cm⁻¹ or more between like bands, 23 have the right sign, and their median error is 30%. That passed our marks, which were a median of 2.5%, nine in ten within 6%, four signs in five, and differences to 50%."], "members": [{"member": "at neighbouring atoms of two dimers in one row (bare Ge and bare Ge)", "note": "Here it's the mean umbrella of GeH₃ on Ge.", "r²SCAN+rVV10": 763.0, "rev-vdW-DF2": 736.0, "PBEsol": 726.0}, {"member": "at neighbouring atoms of two dimers in one row (bare Si and bare Ge)", "note": "Here it's the mean umbrella of GeH₃ on Ge.", "r²SCAN+rVV10": 763.0, "rev-vdW-DF2": 736.0, "PBEsol": 727.0}], "agreement": {"margin": 10.0, "all methods": {"on_each_member's_sign": {"agree": 2, "disagree": 0}, "on_each_pair's_order": {"agree": 0, "disagree": 0, "too_close_to_tell": 1}}, "rev-vdW-DF2 against r²SCAN+rVV10": {"on_each_member's_sign": {"agree": 2, "disagree": 0}, "on_each_pair's_order": {"agree": 0, "disagree": 0, "too_close_to_tell": 1}, "mean_difference": -27.0, "mean_absolute_difference_as_percent_of_the_mean_size": 3.5, "mean_absolute_difference_in_changes_between_members_as_percent_of_their_mean_size": null}, "PBEsol against r²SCAN+rVV10": {"on_each_member's_sign": {"agree": 2, "disagree": 0}, "on_each_pair's_order": {"agree": 0, "disagree": 0, "too_close_to_tell": 1}, "mean_difference": -36.5, "mean_absolute_difference_as_percent_of_the_mean_size": 4.8, "mean_absolute_difference_in_changes_between_members_as_percent_of_their_mean_size": null}}}]}